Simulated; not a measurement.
{"step": "CH3CH(CH3)NH* → CH3CH(CH3)N* + H*", "face": "NiAl(110)", "about": "Part of a network of reactions for the thermal atomic layer deposition of NiAl on itself. The slab was cut from the crystal at rev-vdW-DF2's lattice (a = 2.881 Å), and is 6.2 Å thick, with its lowest 50% of atoms held and Al and Ni outermost. In rev-vdW-DF2 it had the lowest surface energy of 8 endings of 5 low-index faces that aren't polar, each in its smallest cell, at chemical potentials midway between those of the film's equilibria with its two neighbouring solids. In rev-vdW-DF2's tests of this slab with Cl, CO and an adatom, a finer k-mesh than the energies' moved an energy of adsorption by up to 0.02 eV (1.2%), a wider cell (where the site was the same) by 0.01 eV (1.1%), and more held layers by 0.04 eV (2.9%), where the percentages are of those energies' mean size.", "method": "Plane-wave PAW DFT in our DFT code. rev-vdW-DF2 made the structures and vibrations, from starts that learned potentials proposed, and r²SCAN+rVV10, optB88-vdW and RPBE are single points on those structures. optB88-vdW is close kin to rev-vdW-DF2, so their agreement shows little, and RPBE has no dispersion, so it binds large fragments too weakly. A star marks what is adsorbed. Each fragment is alone in its cell on a clean face, where a film that grows is crowded and rough. Energies are electronic, with no zero-point energy unless they say so. The slab is Al32Ni32, with its lowest 32 atoms held, in a cell of 0.94 nm² by 25 Å, with a dipole correction. Its k-mesh is 2×2 shifted for structures and 3×3 for energies, which are extrapolated from a Gaussian smearing of 0.2 eV. Each energy had a search for lower electronic states. rev-vdW-DF2's also tested for a magnet, and the other methods have spin only where it found one. Wavenumbers are with the slab held still, so by the reduced mass the stretch of a bond to one of its atoms is too low, by up to about half where that atom is much the lighter. Reactants and products are each at their lowest found, and apart, from runs that aren't among those timed here. Atoms count as bonded within 1.22 times the sum of their covalent radii plus 0.1 Å, and hollows of different stacking aren't told apart.", "search": "The learned potential PET-MAD began 18 scans and 40 guesses with the bonds half made, and refined the lowest, which it also tried at 24 other places. Another learned potential climbed from 32 copies of the lowest tops. DFT tried 4 of the lowest paths, and a lower one may exist. Moves between sites and conformers are taken to be faster than the step. One calculator jumped between all these structures, which is the likely cause of any warning on its trajectory's energy.", "known_errors": ["Against 15 barriers of small molecules on Ru, Rh, Ir and NiAl, derived from measurements (three are those of functionals that match molecular beams, one of them RPBE), the mean absolute error was 0.41 eV (46% of the mean size) in rev-vdW-DF2, 0.50 (55%) in r²SCAN+rVV10, 0.35 (39%) in optB88-vdW and 0.16 (18%) in RPBE. On average rev-vdW-DF2 put the 7 from the gas 0.56 eV (77%) too low, the 5 splittings on the surface 0.29 eV (31%) too low and the 3 recombinations 0.28 eV (22%) too high. In rev-vdW-DF2, 29 differences between them of over 0.2 eV (0.87 on average) were 58% off, and 86% had the right sign. So rev-vdW-DF2 missed our pass mark (0.2 eV and 25%, with differences under 50% off and 85% right in sign). RPBE met it. Trends between faces are barely tested. No measured case had a halogen, a precursor or a large ligand, or was on Mo or a silicide.", "A random 162 steps were searched again on PET-MAD alone, about three times as hard and from another seed. In rev-vdW-DF2 its top was over 0.1 eV lower (about 14% of a typical barrier) in 24, and that much higher in 11. Only 10 of the lower ones were converged saddles that lead to the products, and those were at most 0.5 eV lower.", "As a test of the program alone, VASP made r²SCAN+rVV10 single points on the same structures for 1099 steps of smaller fragments without spin. Its barriers differed from our DFT code's by a mean 0.004 eV (0.6% of their mean size), and by at most 0.03."], "outcome": "The top is a saddle that was converged on DFT's forces, with a negative curvature along its mode. DFT relaxations from its two sides gave the structures before and after it. Those could stop at 0.05 eV/Å, so either may be a shelf and no true minimum.", "top_above_the_reactants_eV": {"rev-vdW-DF2": 0.88, "r²SCAN+rVV10": 0.86, "optB88-vdW": 0.91, "RPBE": 1.0, "range": "0.14 eV, 15% of their mean size (0.05 eV without RPBE)"}, "reaction_energy_eV": {"rev-vdW-DF2": -0.22, "r²SCAN+rVV10": -0.32, "optB88-vdW": -0.22, "RPBE": -0.05, "range": "0.27 eV, 133% of their mean size (0.10 eV without RPBE)", "signs": "agree"}, "rates": {"about": "By transition-state theory, at kT/h over the highest in free energy of the top and the two sides, with no tunnelling, diffusion or count of equivalent paths. Where two fragments meet, a constant is per site, and is to be multiplied by both coverages. The adsorbate's atoms vibrate harmonically on a rigid slab, with imaginary modes and those under 50 cm⁻¹ raised to that, which understates the entropy of what is loosely bound.", "°C": [200, 300, 400], "forward": {"rev-vdW-DF2_zero_point_change_to_the_top_eV": -0.21, "rev-vdW-DF2_prefactor_over_the_top_at_300_°C_per_s": "7.2e+12", "log10_rate_constant_per_s": {"rev-vdW-DF2": [5.6, 6.9, 7.9], "r²SCAN+rVV10": [5.8, 7.1, 8.0], "optB88-vdW": [5.3, 6.7, 7.7], "RPBE": [4.3, 5.8, 6.9], "range": [1.5, 1.3, 1.1], "range_without_RPBE": [0.5, 0.4, 0.3]}}, "backward": {"rev-vdW-DF2_zero_point_change_to_the_top_eV": -0.05, "rev-vdW-DF2_prefactor_over_the_top_at_300_°C_per_s": "1.2e+13", "log10_rate_constant_per_s": {"rev-vdW-DF2": [1.9, 3.9, 5.3], "r²SCAN+rVV10": [1.0, 3.2, 4.7], "optB88-vdW": [1.5, 3.6, 5.0], "RPBE": [2.4, 4.3, 5.6], "range": [1.4, 1.1, 0.9], "range_without_RPBE": [0.9, 0.7, 0.6]}}}, "in_rev-vdW-DF2": {"apart": {"CH3CH(CH3)NH*": "N to 1 Al and 1 Ni", "CH3CH(CH3)N*": "N to 2 Al and 1 Ni", "H*": "H to 1 Al and 2 Ni"}, "along_the_path": {"before": {"eV_against_the_top_on_the_structures_mesh": -0.86, "parting_N11–H12_Å": 1.03, "bonded": "N to 2 Al"}, "top": {"eV_against_the_top_on_the_structures_mesh": 0.0, "parting_N11–H12_Å": 1.42, "bonded": "N to 2 Al and 1 Ni; H to 1 Al and 1 Ni"}, "after": {"eV_against_the_top_on_the_structures_mesh": -1.11, "parting_N11–H12_Å": 3.34, "bonded": "N to 2 Al and 1 Ni; H to 1 Al and 2 Ni"}}, "at_the_top": {"bonds_to_the_slab_Å": {"N11–Al(s)": [1.97, 1.99], "N11–Ni(s)": [2.09], "H12–Ni(s)": [1.67], "H12–Al(s)": [2.02]}, "own_bonds_Å": {"C1–C5": 1.53, "C5–C7": 1.52, "C5–N11": 1.49}, "bader_charge_e": -1.12, "bader_charges_e": {"C1": 0.02, "C5": 0.33, "C7": 0.01, "N11": -1.5}, "work_function_eV": {"clean": 4.89, "with_it": 4.23}, "d_band_centre_of_the_bonded_atoms_when_clean_eV": -1.53, "largest_move_of_a_slab_atom_Å": 0.08, "wavenumbers_cm-1": "1076i 37 69 81 212 227 260 265 319 400 513 538 680 819 900 927 934 1074 1111 1132 1149 1278 1298 1347 1366 1425 1430 1442 1446 2902 2920 2928 2985 2992 2999 3011", "structure_Å": "C1 0.00 0.00 3.41; H2 1.08 -0.18 3.32; H3 -0.53 -0.88 3.01; H4 -0.25 0.09 4.48; C5 -0.40 1.27 2.66; H6 -1.50 1.40 2.76; C7 0.29 2.51 3.23; H8 1.39 2.40 3.15; H9 -0.01 3.41 2.67; H10 0.03 2.64 4.29; N11 -0.13 1.12 1.21; H12 1.03 0.33 0.99; Al(s) -0.62 -0.37 0.00; Al(s) 1.12 2.09 0.00; Ni(s) -1.43 2.06 -0.13; Ni(s) 1.98 -0.36 -0.20"}}, "run_times": ["a search for a fragment's poses with the learned potential PET-MAD (76 atoms): 428 s on 16 vCPUs (AMD EPYC).", "a search for a step's saddles with the learned potential PET-MAD (76 atoms): 1,359 s on 16 vCPUs (AMD EPYC).", "rev-vdW-DF2 search for a saddle and its ends in our DFT code, with the learned potential PET-MAD choosing the steps, 2 runs (76 atoms): 559 to 842 s each on 16 vCPUs (AMD EPYC).", "rev-vdW-DF2 relaxation of a slab in our DFT code (64 atoms): 23 s on 16 vCPUs (AMD EPYC).", "rev-vdW-DF2 single point on a slab in our DFT code, with a search for lower electronic states, 3 runs (64 to 76 atoms): 12 to 239 s each on 16 vCPUs (AMD EPYC).", "r²SCAN+rVV10 single point on a slab in our DFT code, with a search for lower electronic states, 2 runs (64 to 76 atoms): 68 to 147 s each on 16 vCPUs (AMD EPYC).", "optB88-vdW single point on a slab in our DFT code, with a search for lower electronic states, 2 runs (64 to 76 atoms): 25 to 44 s each on 16 vCPUs (AMD EPYC).", "RPBE single point on a slab in our DFT code, with a search for lower electronic states, 2 runs (64 to 76 atoms): 17 to 24 s each on 16 vCPUs (AMD EPYC).", "searches for saddles and their ends with a learned potential, and not DFT (76 atoms): 17 s on one shared H100.", "rev-vdW-DF2 force constants of an adsorbate by finite differences in our DFT code, 2 runs (76 atoms): 338 to 415 s each on 16 vCPUs (AMD EPYC)."]}